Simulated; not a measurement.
{"formula": "Er3BeCrS7", "space_group": "P6_3", "property": "relaxed structure and formation energy", "method": {"name": "r²SCAN", "program": "our DFT code", "known_error": "On compounds of trivalent lanthanides with 4f in the core in our tests, it missed measured volumes by 1.5% and five formation enthalpies by 0.1 eV per atom on average. Its competing phases and elements may have used one too. Put on one zero, their energies agreed within 0.13 meV per atom in nine of ten, but about one magnetic run in fifty ended in another state."}, "notes": ["The hull is built from a list of measured and predicted phases of these elements, in the same method. Most of those were relaxed by a learned potential and then loosely by DFT, which in a few left the potential's cell as it was.", "A label such as S1 counts that element's sites, in the structure's order.", "Our list of phases has no other structure of this formula, so none was compared.", "Er is calculated as trivalent, with its 4f electrons held in the core, so their moment and levels are left out. Its PAW file is pslibrary's, regenerated with an added f projector that was set by agreement with VASP.", "Holding 4f in the core leaves false steps in formation energy from one lanthanide to the next. The energy above the hull mostly cancels these steps. A frozen 4f shell overstates the lanthanides' contraction. In our r²SCAN tests against measured cells, insulators' volumes were typically 2% too large with Pr or Nd and 1 to 2% too small with Dy to Tm, against 0.5% too large with Y, La or Lu.", "r²SCAN can choose the wrong magnetic order, or give one to a crystal that really has none."], "caution": "Some of these results are doubtful; see the notes after them.", "structure": {"cell": {"a": 9.484, "c": 5.999}, "sites": [["Er", "6c", 0.1549, 0.3958, 0], ["Be", "2b", "1/3", "2/3", 0.4129], ["Cr", "2a", 0, 0, 0.3344], ["S", "2b", "1/3", "2/3", 0.764], ["S", "6c", 0.099, 0.2291, 0.5907], ["S", "6c", 0.0999, 0.5791, 0.2767]], "relaxed_in": "r²SCAN", "before_relaxation": {"source": "a calculated one from the Materials Project", "space_group": "P6_3", "cell": {"a": 9.552, "c": 5.95}, "sites": [["Er", "6c", 0.141, 0.3914, 0], ["Be", "2b", "1/3", "2/3", 0.4185], ["Cr", "2a", 0, 0, 0.2785], ["S", "2b", "1/3", "2/3", 0.7704], ["S", "6c", 0.083, 0.2286, 0.5355], ["S", "6c", 0.1032, 0.586, 0.2765]]}}, "values": {"formation_energy_eV_per_atom": -1.872, "energy_above_hull_meV_per_atom": 55, "band_gap_eV": 1.46, "gap_is_direct": true, "least_direct_gap_eV": 1.46, "density_g_per_cm3": 5.59, "volume_Å3_per_atom": 19.47, "magnetic_order_without_4f_moments": "antiferromagnetic", "kind_of_order_is_decided_in_this_method": true, "net_moment_without_4f_moments_μB_per_formula_unit": 0.0, "dimensions_of_bonding": 3, "is_polar": true, "nearest_neighbours_Å": {"Be–S": 2.1, "Cr–S": 2.39, "Er–S": 2.64}, "neighbours": {"Er": "7 S at 2.64 to 2.99 Å [1 more S at 3.81 Å]", "Be": "4 S (3 at 2.10 and 1 at 2.11 Å) [BeS₄ tetrahedron, angles 106 to 113°]", "Cr": "6 S (3 at 2.39 and 3 at 2.43 Å) and 2 Cr at 3.00 Å [CrS₆ octahedron, angles 84 to 95°]", "S1": "1 Be at 2.11 Å and 3 Er at 2.67 Å", "S2": "2 Cr at 2.39 and 2.43 Å (77° apart) and 3 Er (1 at 2.81, 1 at 2.82 and 1 at 2.99 Å)", "S3": "1 Be at 2.10 Å and 3 Er (1 at 2.64, 1 at 2.75 and 1 at 2.88 Å)"}, "shortest_distances_of_other_pairs_Å": {"Er–Be": 3.35, "Er–Cr": 3.42, "Er–Er": 3.92}, "lowest_mixture_of_other_formulas": [{"formula": "Er2S3", "space_group": "Ia-3", "share_of_atoms": 0.625, "formation_energy_eV_per_atom": -2.407, "structure_is_by_analogy": true}, {"formula": "BeCr2S4", "space_group": "Fd-3m", "share_of_atoms": 0.292, "formation_energy_eV_per_atom": -1.102, "structure_is_by_analogy": true}, {"formula": "BeS", "space_group": "F-43m", "share_of_atoms": 0.083, "formation_energy_eV_per_atom": -1.222, "structure_is_from": "the Materials Project"}], "energy_above_that_mixture_meV_per_atom": 55}, "notes_on_the_results": {"notes": ["DFT reaches this structure both by itself and after a learned potential has taken the relaxation's first steps. No distortion of lower symmetry was looked for, except any that an order of spins or orbitals brings, so the crystal may be unstable against one.", "Through its 7 S, Er shares a face with 1 Cr, edges with 4 Er, 1 Be and 1 Cr, and corners with 6 Er, 2 Be and 1 Cr. Through its 4 S, Be shares edges with 3 Er, and corners with 6 Er. Through its 6 S, Cr shares faces with 3 Er and 2 Cr, edges with 3 Er, and corners with 3 Er.", "The formation energy is relative to hcp Er (taken without spin, though weak 5d moments would lower that metal by about 20 meV per atom in r²SCAN with 4f frozen), hcp Be, antiferromagnetic bcc Cr and orthorhombic S₈.", "The Er₂S₃ in the mixture lies 11 meV per atom below a measured form, which is in space group P2_1/m (COD 1526828).", "The relaxed crystal is itself among the listed phases, one from the Materials Project, and the Materials Project or the COD lists a sample in its space group.", "The band gap is direct, at a point near k = (0, 0, 0.05). Here k is in the reciprocal axes of the conventional cell.", "Without a U, the gap in r²SCAN of a compound with moments on an open d shell can be several times too narrow."]}, "run_times": {"relaxation_and_ground_state": ["The learned potential PET-OMat, first guess at the structure, which DFT may not use (24 atoms): 7 s on 4 vCPUs (Intel Xeon).", "Our DFT code, r²SCAN single point, 4 runs (24 atoms, 36 k-points): from 16 s (light settings) to 40 s (spin-polarised) on 4 vCPUs (AMD EPYC), summing to 1.9 min.", "Our DFT code, r²SCAN single point, 8 runs (spin-polarised): from 12 s (24 atoms, 36 k-points, light settings) to 80 s (48 atoms, 18 k-points, light settings) on 16 vCPUs, summing to 6.2 min.", "Our DFT code, r²SCAN relaxation, 5 runs (spin-polarised): from 17 s (24 atoms, 16 k-points, 5 steps) to 64 s (48 atoms, 18 k-points, 5 steps) on 16 vCPUs (AMD EPYC), summing to 3.0 min.", "Our DFT code, r²SCAN single point with band energies, 3 runs (24 atoms, 112 k-points, spin-polarised): from 35 s (bands at 9 k-points) to 57 s (bands at 59 k-points) on 16 vCPUs (AMD EPYC), summing to 2.3 min.", "Together these used 3.2 vCPU-hours."]}}